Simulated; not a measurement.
{"material": "amorphous SiO₂/largely crystalline HfO₂ with an oxide layer of 75% Dy and 25% Ca", "family": "dipole layers between amorphous silica and largely crystalline hafnia", "design": {"dopant": "Ca", "codopant": "Dy", "share": 75}, "added_cations_1e14_per_cm2": {"Ca": 1.81, "Dy": 5.44}, "method": "Learned potentials made this structure. NEP89 quenched the two films, and PET-MAD relaxed them, and then, with every mass set to 25 u, melted the middle of the stack at 5000 K, held it at 3200 K for 4.5 ps, cooled it to 1400 K in 9 ps and then to 100 K, and relaxed it. r²SCAN in our DFT code at 500 eV (PAW, Γ point, dipole correction) then relaxed it for up to 12 steps, towards 0.12 eV/Å. Atoms tagged 0 stayed where the potentials put them, and those tagged 2 moved as one body. The undoped stacks' and crystalline oxides' values were calculated beforehand in our DFT code, with the same PAW files. A threshold shift is the vacuum step of a blank, which is the same stack with a layer of HfO₂, less this stack's. The learned potential is poor for open 4f shells, so it melted Y in place of Dy, and only the DFT relaxation tells the two apart. There Dy is trivalent, with its 4f electrons held in the core, so their levels are left out of the gap.", "check_against_measurements": "This method missed its check: for six elements, differences between mean shifts were 0.32 V off, where 0.25 was allowed and predicting no change gives 0.44. That supports a large change's direction, and not its size. The other quantities are unchecked. No measured shift was compared for Ca. Measured with Dy alone, in other stacks: about −0.25 V from a 1 nm cap, of which an unknown share reached the interface (Van Elshocht et al., Journal of Vacuum Science and Technology B 27, 209, 2009).", "limits": "There is no silicon channel, gate metal or fixed charge, and the layer was put at the interface by hand. The potentials have no explicit long-range electrostatics. PET-MAD's energies favour large dipoles more than r²SCAN's do, so it probably exaggerates differences between layers. The slab's free faces can set its gap. The melt's height is fixed by an assumed volume for each oxide, which the added thickness mostly repeats.", "note": "This is one small glass. Its step scatters from glass to glass by 0.6 to 1.2 V, depending on the layer, so only the mean of many is a prediction. A state's shares are as our DFT code divides it among the atoms, and another division would give other shares.", "caution": "Some of these results are doubtful; see the notes after them.", "zero_of_the_shifts": "The blank only adds HfO₂ to HfO₂, which should shift nothing, yet its vacuum step lies 0.26 ± 0.05 V from that of the stack with no layer, for an unknown cause. So the zero of these shifts is unsure by about that much, and those from the blank were mostly more negative than the measured ones.", "threshold_shift_of_all_cells_V": {"mean": -0.595, "standard_error": 0.078, "cells": 128, "mean_from_the_stack_with_no_layer": -0.33}, "r2SCAN": {"vacuum_step_hafnia_less_silica_eV": -1.658, "slab_gap_eV": 4.067, "highest_filled_state_shares": {"O": 0.95, "Si": 0.0, "Hf": 0.05, "Ca": 0.0, "Dy": 0.0}, "lowest_empty_state_shares": {"O": 0.4, "Si": 0.0, "Hf": 0.59, "Ca": 0.0, "Dy": 0.01}, "threshold_shift_V": 0.363, "largest_force_left_eV_per_angstrom": 1.102, "dopants": {"Ca": {"effective_coordination_number": 4.84, "oxygen_bond_angstrom": 2.343, "share_of_its_oxygens_on_Si": 0.55, "share_of_its_oxygens_on_Hf": 0.45}, "Dy": {"effective_coordination_number": 4.74, "oxygen_bond_angstrom": 2.236, "share_of_its_oxygens_on_Si": 0.46, "share_of_its_oxygens_on_Hf": 0.61}}, "Si_O_Si_bridges": 39, "oxygens_on_one_Si": 18, "O_O_bonds": 0}, "structure_from_the_learned_potentials": {"cell_angstrom": [10.5, 10.5, 29.0], "elements": "O O Si O O O O Si O O O Si O O O Si O Si Si O O O O O O O Si O Si Si O O O Si O O Si O Si O Si O O O O Si O O Si O Si O O O O Si O O Si O O Si Si O O Si Si O Si Si O O O O Hf O O O O O O O O O Hf Hf O Hf Hf O O Hf O Hf O O O Hf O Hf Hf O O O O O O Hf Hf O O O Hf Hf O O Hf O Hf O O Hf O O O Hf O O O O Hf Hf O Hf O O O Hf O O O O Hf Hf Ca O Dy O Dy O O Dy O O O Dy Ca O O O Dy O Dy", "tags": "1000100110000110010010110010011010101111100110011111001110000100111100112212111222122212111221121121212122212211121212112222122111122211211121211111111111111111111", "positions_angstrom": [[6.47, 9.37, 9.892], [10.329, 9.98, 5.449], [3.38, 1.358, 6.152], [6.757, 5.049, 8.346], [0.638, 9.377, 10.082], [6.169, 8.656, 5.648], [4.841, 9.188, 7.831], [4.908, 5.171, 14.895], [1.894, 6.215, 12.467], [3.032, 5.545, 5.223], [8.821, 7.913, 5.525], [7.364, 7.682, 6.192], [7.902, 3.769, 6.377], [7.842, 7.224, 10.31], [2.914, 2.081, 10.245], [0.332, 0.782, 6.267], [10.494, 8.426, 7.557], [4.067, 2.113, 9.15], [10.331, 9.633, 8.646], [9.469, 2.91, 8.373], [9.024, 4.979, 10.014], [4.723, 3.605, 8.973], [6.506, 4.998, 10.853], [5.084, 0.836, 9.511], [10.488, 4.592, 6.669], [1.016, 7.548, 5.258], [10.026, 3.798, 9.633], [3.54, 8.05, 5.886], [9.413, 3.357, 6.812], [4.728, 8.237, 15.69], [8.178, 2.343, 12.44], [0.295, 0.471, 7.87], [10.424, 2.668, 13.578], [10.304, 8.426, 5.927], [4.323, 5.069, 13.387], [1.853, 0.997, 5.831], [0.051, 9.523, 11.689], [6.321, 8.397, 15.94], [3.364, 2.28, 11.821], [2.023, 4.692, 14.562], [9.776, 2.102, 12.217], [9.912, 2.078, 5.945], [6.963, 6.157, 5.888], [7.073, 2.707, 9.712], [0.884, 4.599, 9.149], [3.625, 4.202, 5.99], [1.872, 6.428, 7.389], [1.31, 9.106, 12.654], [7.662, 8.429, 9.283], [3.885, 9.029, 10.3], [6.238, 4.054, 9.521], [4.164, 9.216, 14.557], [3.558, 1.579, 7.759], [3.666, 2.724, 5.3], [4.992, 2.277, 11.884], [4.937, 9.685, 9.364], [10.327, 2.854, 10.892], [4.324, 0.111, 5.685], [2.386, 6.914, 5.905], [5.187, 4.408, 6.357], [7.48, 7.823, 7.791], [7.919, 8.649, 15.848], [4.714, 9.126, 6.229], [2.556, 3.998, 7.213], [9.498, 8.39, 12.021], [7.973, 5.752, 10.974], [2.692, 4.957, 13.114], [2.609, 3.675, 12.155], [6.7, 4.818, 6.734], [1.29, 4.928, 7.625], [8.558, 5.669, 12.486], [8.801, 9.599, 9.172], [6.34, 5.908, 23.712], [1.09, 8.662, 21.952], [8.299, 1.409, 16.585], [1.082, 5.934, 21.76], [10.207, 1.915, 19.523], [0.738, 7.216, 15.539], [3.891, 8.393, 17.057], [4.594, 8.664, 21.94], [4.592, 0.689, 21.755], [6.34, 0.658, 23.708], [6.767, 7.389, 19.366], [2.838, 5.91, 23.706], [9.843, 9.782, 22.249], [8.088, 1.945, 23.345], [2.791, 4.411, 20.13], [8.089, 7.194, 23.342], [1.083, 0.33, 19.625], [9.463, 7.353, 19.793], [7.666, 2.728, 18.135], [4.59, 1.947, 23.338], [4.589, 3.413, 21.949], [4.581, 1.57, 19.76], [3.167, 7.03, 19.453], [9.84, 8.347, 23.777], [9.696, 4.62, 20.148], [8.166, 1.511, 19.755], [6.338, 8.349, 23.764], [4.496, 5.334, 19.537], [4.59, 7.199, 23.333], [7.205, 2.765, 15.625], [6.338, 3.099, 23.773], [8.106, 5.354, 17.603], [1.086, 3.41, 21.949], [9.837, 5.905, 23.712], [8.096, 8.659, 21.951], [8.128, 8.868, 19.281], [9.835, 4.529, 22.242], [9.836, 3.097, 23.769], [8.226, 10.187, 15.493], [8.612, 8.211, 17.307], [8.075, 5.789, 19.618], [2.836, 4.53, 22.242], [1.104, 8.989, 18.776], [2.843, 8.349, 23.763], [0.824, 3.23, 15.329], [9.843, 0.657, 23.721], [3.384, 2.441, 17.08], [0.657, 6.089, 18.104], [2.837, 3.098, 23.769], [2.843, 9.782, 22.238], [8.095, 0.683, 21.764], [4.591, 5.934, 21.756], [9.78, 4.845, 15.27], [1.088, 1.946, 23.341], [2.844, 0.658, 23.706], [8.097, 0.19, 18.239], [1.901, 3.833, 17.09], [6.416, 9.827, 20.105], [6.446, 4.13, 17.152], [6.34, 4.53, 22.243], [8.086, 3.406, 21.949], [1.087, 7.196, 23.341], [4.709, 3.302, 18.509], [6.349, 2.054, 20.295], [8.087, 5.933, 21.76], [1.06, 7.273, 19.666], [5.179, 5.667, 17.749], [3.011, 10.137, 20.172], [1.085, 0.687, 21.76], [2.322, 1.842, 18.826], [6.346, 9.782, 22.238], [9.704, 6.467, 16.569], [2.34, 7.809, 10.963], [10.076, 2.13, 16.444], [0.917, 3.705, 19.118], [6.375, 4.778, 20.141], [2.428, 10.324, 14.219], [2.288, 1.665, 15.557], [4.343, 6.66, 15.294], [10.346, 6.994, 13.47], [10.001, 0.52, 11.94], [6.51, 5.175, 15.105], [4.582, 0.683, 18.03], [4.561, 8.843, 19.045], [2.536, 6.353, 16.687], [2.771, 1.098, 12.695], [9.67, 10.014, 20.206], [4.508, 3.889, 15.893], [6.68, 1.292, 11.145], [8.661, 7.488, 14.967], [8.088, 4.063, 14.03]]}, "structure_after_r2SCAN": {"cell_angstrom": [10.5, 10.5, 29.0], "elements": "O O Si O O O O Si O O O Si O O O Si O Si Si O O O O O O O Si O Si Si O O O Si O O Si O Si O Si O O O O Si O O Si O Si O O O O Si O O Si O O Si Si O O Si Si O Si Si O O O O Hf O O O O O O O O O Hf Hf O Hf Hf O O Hf O Hf O O O Hf O Hf Hf O O O O O O Hf Hf O O O Hf Hf O O Hf O Hf O O Hf O O O Hf O O O O Hf Hf O Hf O O O Hf O O O O Hf Hf Ca O Dy O Dy O O Dy O O O Dy Ca O O O Dy O Dy", "tags": "1000100110000110010010110010011010101111100110011111001110000100111100112212111222122212111221121121212122212211121212112222122111122211211121211111111111111111111", "positions_angstrom": [[6.457, 9.426, 9.872], [10.329, 9.98, 5.449], [3.38, 1.358, 6.152], [6.757, 5.049, 8.346], [0.556, 9.523, 10.125], [6.169, 8.656, 5.648], [4.841, 9.188, 7.831], [4.263, 5.399, 14.867], [1.586, 6.468, 12.362], [3.032, 5.545, 5.223], [8.821, 7.913, 5.525], [7.364, 7.682, 6.192], [7.902, 3.769, 6.377], [7.693, 7.243, 10.243], [2.87, 2.094, 10.198], [0.332, 0.782, 6.267], [10.494, 8.426, 7.557], [4.054, 2.126, 9.141], [10.331, 9.633, 8.646], [9.469, 2.91, 8.373], [8.984, 5.023, 9.977], [4.723, 3.605, 8.973], [6.438, 5.008, 10.845], [5.095, 0.89, 9.524], [10.488, 4.592, 6.669], [1.016, 7.548, 5.258], [9.99, 3.816, 9.633], [3.54, 8.05, 5.886], [9.413, 3.357, 6.812], [4.02, 8.424, 15.372], [8.015, 2.561, 12.559], [0.295, 0.471, 7.87], [10.453, 2.203, 13.551], [10.304, 8.426, 5.927], [3.855, 5.243, 13.32], [1.853, 0.997, 5.831], [-0.271, 9.65, 11.564], [5.642, 8.587, 15.459], [3.274, 2.454, 11.751], [1.364, 4.751, 14.219], [9.557, 2.109, 12.217], [9.912, 2.078, 5.945], [6.963, 6.157, 5.888], [7.084, 2.727, 9.766], [0.858, 4.572, 9.141], [3.625, 4.202, 5.99], [1.872, 6.428, 7.389], [0.839, 9.552, 12.756], [7.624, 8.477, 9.251], [3.878, 9.156, 10.326], [6.221, 4.048, 9.51], [3.368, 9.225, 14.146], [3.558, 1.579, 7.759], [3.666, 2.724, 5.3], [4.913, 2.493, 11.839], [4.929, 9.736, 9.35], [10.182, 2.939, 10.969], [4.324, 0.111, 5.685], [2.386, 6.914, 5.905], [5.187, 4.408, 6.357], [7.48, 7.823, 7.791], [7.253, 8.868, 15.562], [4.714, 9.126, 6.229], [2.556, 3.998, 7.213], [9.288, 8.421, 11.876], [7.889, 5.795, 10.871], [2.255, 5.089, 12.9], [2.402, 3.828, 11.914], [6.7, 4.818, 6.734], [1.29, 4.928, 7.625], [8.376, 5.774, 12.415], [8.781, 9.602, 9.114], [5.545, 6.335, 23.594], [0.295, 9.089, 21.834], [7.602, 1.675, 16.375], [0.287, 6.362, 21.642], [9.441, 2.33, 19.45], [0.134, 7.285, 15.445], [3.275, 8.794, 16.76], [3.799, 9.091, 21.822], [3.798, 1.116, 21.637], [5.546, 1.085, 23.59], [5.985, 7.897, 19.205], [2.043, 6.337, 23.588], [9.048, 10.209, 22.131], [7.294, 2.372, 23.227], [1.956, 4.844, 20.009], [7.294, 7.621, 23.224], [0.315, 0.708, 19.504], [8.698, 7.758, 19.66], [6.945, 2.98, 17.963], [3.795, 2.374, 23.221], [3.794, 3.84, 21.832], [4.129, 1.762, 19.7], [2.395, 7.378, 19.186], [9.045, 8.774, 23.659], [8.909, 5.036, 20.03], [7.486, 1.824, 19.613], [5.543, 8.776, 23.646], [3.749, 5.607, 19.407], [3.795, 7.626, 23.216], [6.525, 3.066, 15.467], [5.543, 3.526, 23.655], [7.403, 5.653, 17.515], [0.291, 3.837, 21.831], [9.042, 6.332, 23.594], [7.301, 9.086, 21.834], [7.444, 9.197, 18.993], [9.04, 4.956, 22.124], [9.042, 3.524, 23.652], [7.516, 10.436, 15.275], [7.856, 8.468, 17.08], [7.328, 6.182, 19.508], [2.042, 4.957, 22.124], [0.289, 9.334, 18.676], [2.048, 8.776, 23.645], [0.229, 3.414, 15.239], [9.048, 1.084, 23.603], [2.716, 2.722, 17.131], [-0.136, 6.412, 18.01], [2.042, 3.525, 23.651], [2.048, 10.209, 22.12], [7.301, 1.11, 21.646], [3.796, 6.361, 21.638], [9.073, 4.971, 15.079], [0.293, 2.373, 23.223], [2.05, 1.085, 23.588], [7.339, 0.509, 18.042], [1.184, 4.212, 16.949], [5.444, 10.407, 19.897], [5.793, 4.41, 17.049], [5.545, 4.958, 22.126], [7.292, 3.833, 21.831], [0.292, 7.623, 23.223], [3.994, 3.618, 18.53], [5.736, 2.547, 20.227], [7.292, 6.36, 21.642], [0.295, 7.605, 19.543], [4.449, 5.97, 17.645], [2.206, 10.444, 20.05], [0.29, 1.114, 21.642], [1.465, 2.196, 18.701], [5.552, 10.209, 22.12], [9.004, 6.643, 16.338], [2.751, 8.451, 11.994], [9.387, 2.348, 16.333], [0.154, 4.094, 18.96], [5.632, 5.217, 20.034], [1.85, 10.786, 14.22], [1.695, 1.962, 15.6], [3.576, 6.843, 15.199], [10.051, 7.018, 13.306], [9.38, 0.565, 11.663], [5.861, 5.5, 15.075], [3.801, 1.062, 17.854], [3.749, 9.187, 18.836], [1.876, 6.642, 16.734], [2.739, 1.302, 12.713], [8.828, 10.451, 20.06], [3.887, 4.125, 15.844], [6.618, 1.348, 11.213], [8.089, 7.712, 14.757], [7.316, 4.374, 13.825]]}, "notes_on_the_results": {"known_limit": "Where our DFT code holds a lanthanide's 4f shell in the core, it uses pslibrary's PAW files with an added f projector. That projector was set by agreement with VASP, so a repeat in VASP isn't wholly independent. "}, "run_times": ["melt and quench of 2 cells with the learned potential PET-MAD, 64 runs (163 atoms): 2,611 to 8,496 s each on 4 vCPUs (AMD EPYC, Intel Xeon).", "r²SCAN relaxation in our DFT code, 128 runs (163 atoms): 133 to 1,072 s each on 16 vCPUs (AMD EPYC, Intel Xeon).", "HSE06 single point in our DFT code, 4 runs (163 atoms): 507 to 1,267 s each on 16 vCPUs (AMD EPYC, Intel Xeon)."]}